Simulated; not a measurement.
{"formula": "Rb2LiPuBr6", "space_group": "P2_1/c", "property": "effective masses", "method": {"name": "r²SCAN+rVV10 without spin–orbit coupling or phonons, as the bare bands' conductivity masses, averaged over each edge's carriers at 300 K", "program": "The DFT code and BoltzTraP2 26.3.1"}, "notes": ["A carrier's mass is the harmonic mean over directions.", "The distance to the next band is the least at one k-point, among the states within 0.1 eV of the edge.", "A density-of-states mass is that of one band with both spins which would hold as many carriers.", "The moments are held in their order, which a real crystal may have lost at 300 K. Another order, even of nearly the same energy, can halve or double a heavy mass.", "Values are capped at 50 mₑ. A heavier mass is only rough, and the interpolation's noise can make it far too light.", "In reality an actinide's 5f bands are much changed by spin–orbit coupling and by correlation, which are left out, so the figures for any edge that is made of them are only a rough guide.", "Coordinates of k are in the reciprocal axes of the conventional cell.", "The remaining notes are on the crystal's structure and ground state.", "A partly filled 5f shell has several states in r²SCAN, and a calculation can end in one that is up to 0.1 eV per atom above the lowest, with another gap and another ranking of the magnetic orders.", "r²SCAN puts the filled 5f levels of plutonium too high and the empty ones too low, so the real gap may be much wider than r²SCAN's, as it was by 1.5 to 2 eV in our tests of three dioxides.", "With spin–orbit coupling a gap in r²SCAN+rVV10 is usually too narrow, so it needn't be nearer the real one than the gap without.", "r²SCAN+rVV10 can choose the wrong magnetic order, or give one to a crystal that really has none."], "caution": "Some of these results are doubtful; see the notes after them.", "structure": {"cell": {"a": 7.587, "b": 7.845, "c": 13.301, "beta": 124.41}, "sites": [["Rb", "4e", 0.2313, 0.0592, 0.7491], ["Li", "2a", 0, 0, 0], ["Pu", "2d", 0.5, 0, 0.5], ["Br", "4e", 0.1605, 0.2078, 0.4648], ["Br", "4e", 0.2617, 0.6987, 0.4673], ["Br", "4e", 0.3088, 0.0063, 0.2425]], "relaxed_in": "r²SCAN+rVV10", "starting_structure": "a calculated one from the Alexandria database"}, "values": {"electron_mass_mₑ": 33, "electron_masses_by_direction_mₑ": {"along b": 22, "at 21° from the normal to the bc plane": 30, "at 2° from [10−1]": "over 50"}, "electron_density_of_states_mass_mₑ": 13, "effective_density_of_conduction_states_at_300_K_per_cm3": 1.2e+21, "conduction_bottom_at": "zone-boundary point k = (0.5, 0.5, −0.5)", "distance_to_the_next_conduction_band_of_its_spin_eV": 0.0, "distance_to_the_conduction_bottom_of_the_other_spin_eV": 1.69, "hole_mass_mₑ": "over 50", "hole_masses_by_direction_mₑ": {"at 3° from the normal to the bc plane": "over 50", "across that direction": "over 50"}, "hole_density_of_states_mass_mₑ": 24, "effective_density_of_valence_states_at_300_K_per_cm3": 2.9e+21, "valence_top_at": "Γ", "distance_to_the_next_valence_band_of_its_spin_eV": 0.0, "distance_to_the_valence_top_of_the_other_spin_eV": 1.75}, "ground_state": {"method": "r²SCAN+rVV10", "program": "dft", "energy_above_hull_meV_per_atom": 25, "magnetic_order": "ferromagnetic", "kind_of_order_is_decided_in_this_method": false}, "notes_on_the_results": {"notes": ["Electrons, whose edge lies at the zone-boundary point k = (0.5, 0.5, −0.5): 22.1 mₑ along b, 29.8 at 21° from the normal to the bc plane and 90 at 2° from [10−1], with a harmonic mean of 33.3. Their density-of-states mass, that of one band with both spins which would hold as many carriers as all their valleys do, is 12.9 mₑ. Two bands of one spin meet at the edge, to within 5 meV. The other spin's edge lies about 1.69 eV higher.", "The valence band comes within 0.02 eV of its top at the zone-boundary point k = (0.5, 0.5, −0.5) too.", "Holes, whose edge lies at Γ: 27000 mₑ at 3° from the normal to the bc plane and 19000 across that direction, with a harmonic mean of 21000. Their band comes within 0.02 eV of that edge at the zone-boundary point k = (0.5, 0.5, −0.5), where the gap counts as direct. Their density-of-states mass, that of one band with both spins which would hold as many carriers as all their valleys do, is 23.9 mₑ. Two bands of one spin meet at the edge, to within 5 meV. The other spin's edge lies about 1.75 eV lower.", "HSE06 puts the conduction bottom at Γ, so the electrons' masses may differ from these.", "The gap of these bands, 1.09 eV, is well under HSE06's, 3.45, so their edges may be other states than the real ones, or have other shapes.", "A check of the slopes at some points suggests that the interpolation makes the electrons about 8% too heavy.", "The remaining notes are on the crystal's structure and ground state.", "The ground state's moments on plutonium are the spins alone, without the orbital moments that spin–orbit coupling brings. The real moments on plutonium, and their order, may be quite different, or they may vanish.", "The magnetic order is undecided, since the lowest states are too close to rank with confidence."], "on_the_method": {"known_error": "We have no test on magnets or on bands as narrow as its electrons' and holes', whose masses depend strongly on the functional, and whose real carriers often hop as small polarons."}}, "run_times": {"this_property": ["r²SCAN+rVV10 single point with band energies, 5 runs (20 atoms, 64 k-points, spin-polarised): from 6.5 min (bands at 32 k-points) to 19 min (bands at 320 k-points) on 16 vCPUs (Intel Xeon), summing to 58 min.", "BoltzTraP2, band interpolation and Boltzmann transport (20 atoms, 11 bands, 66 irreducible k-points): 3 s on 4 vCPUs (AMD EPYC).", "Together these used 15 vCPU-hours."]}}